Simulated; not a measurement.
{"formula": "RbCaUBr6", "space_group": "P-31c", "property": "effective masses", "method": {"name": "r²SCAN+U without spin–orbit coupling or phonons, as the bare bands' conductivity masses, averaged over each edge's carriers at 300 K", "program": "The DFT code and BoltzTraP2 26.3.1"}, "notes": ["A carrier's mass is the harmonic mean over directions.", "The distance to the next band is the least at one k-point, among the states within 0.1 eV of the edge.", "A density-of-states mass is that of one band with both spins which would hold as many carriers.", "The moments are held in their order, which a real crystal may have lost at 300 K. Another order, even of nearly the same energy, can halve or double a heavy mass.", "Values are capped at 50 mₑ. A heavier mass is only rough, and the interpolation's noise can make it far too light.", "These masses can depend strongly on the U, and with the same U two codes differed by a quarter in one of our tests. Real carriers in such a crystal may hop as small polarons, which are left out.", "In reality an actinide's 5f bands are much changed by spin–orbit coupling and by correlation, which are left out, so the figures for any edge that is made of them are only a rough guide.", "Coordinates of k are in the reciprocal axes of the conventional cell.", "The remaining notes are on the crystal's structure and ground state.", "The ground state's moments on uranium are the spins alone, without the orbital moments that spin–orbit coupling brings. The real moments on uranium, and their order, may be quite different, or they may vanish.", "In our tests on UO₂, CeO₂ and CeF₃, the gap in r²SCAN+U was about 1 to 3 eV too narrow (against the measured gaps in Chen and Kaltsoyannis, J. Phys. Chem. C 126, 11426, 2022; Lukens et al., Chemical Science, 2023; and Itoh et al., Journal of Luminescence, 2009).", "With spin–orbit coupling a gap in r²SCAN+U is usually too narrow, so it needn't be nearer the real one than the gap without.", "r²SCAN+U can choose the wrong magnetic order, or give one to a crystal that really has none."], "caution": "Some of these results are doubtful; see the notes after them.", "values": {"electron_mass_mₑ": 9.8, "electron_masses_by_direction_mₑ": {"in the ab plane": 6.7, "along c": "over 50"}, "electron_density_of_states_mass_mₑ": 8.6, "effective_density_of_conduction_states_at_300_K_per_cm3": 6.3e+20, "conduction_bottom_at": "M", "distance_to_the_next_conduction_band_of_its_spin_eV": 0.0, "distance_to_the_conduction_bottom_of_the_other_spin_eV": 0.51, "hole_mass_mₑ": "over 50", "hole_masses_by_direction_mₑ": {"in the ab plane": "over 50", "along c": "over 50"}, "hole_density_of_states_mass_mₑ": 30, "effective_density_of_valence_states_at_300_K_per_cm3": 4.1e+21, "valence_top_at": "near k = (0.33, 0.33, 0.06)", "distance_to_the_next_valence_band_of_its_spin_eV": 0.0, "distance_to_the_valence_top_of_the_other_spin_eV": 2.54}, "structure": {"cell": {"a": 7.588, "c": 14.674}, "sites": [["Rb", "2b", 0, 0, 0], ["Ca", "2c", "1/3", "2/3", 0.25], ["U", "2d", "2/3", "1/3", 0.25], ["Br", "12i", 0.0029, 0.3732, 0.1368]], "relaxed_in": "r²SCAN+U (U = 1 eV on uranium)", "starting_structure": "a calculated one from the Alexandria database"}, "ground_state": {"method": "r²SCAN+U", "program": "dft", "energy_above_hull_meV_per_atom": 16, "magnetic_order": "ferromagnetic", "kind_of_order_is_decided_in_this_method": false}, "notes_on_the_results": {"notes": ["Electrons, whose edge lies at M: 6.68 mₑ in the ab plane and 130 along c, with a harmonic mean of 9.77. Their density-of-states mass, that of one band with both spins which would hold as many carriers as all their valleys do, is 8.59 mₑ. At the edge's own wavevector, the next band of its spin lies 0.03 eV higher. Among the states within 0.1 eV of the edge, that vertical distance falls to zero. The other spin's edge lies about 0.51 eV higher.", "The valence band comes within 0.02 eV of its top at M too.", "Holes, whose edge lies at a point near k = (0.33, 0.33, 0.06): 370 mₑ in the ab plane and 440 along c, with a harmonic mean of 390. Their band comes within 0.02 eV of that edge at M, where the gap counts as direct. Their density-of-states mass, that of one band with both spins which would hold as many carriers as all their valleys do, is 29.6 mₑ. At the edge's own wavevector, the next band of its spin lies 0.02 eV lower. Among the states within 0.1 eV of the edge, that vertical distance falls to zero. The other spin's edge lies about 2.54 eV lower.", "The remaining notes are on the crystal's structure and ground state.", "The magnetic order is undecided, since the lowest states are too close to rank with confidence. The spins lie 7.6 Å or more apart and hardly couple, so they would be paramagnetic at all but the lowest temperatures."], "on_the_method": {"known_error": "We have no test on magnets or on bands as narrow as its electrons' and holes', whose masses depend strongly on the functional and the U, and whose real carriers often hop as small polarons."}}, "run_times": {"this_property": ["r²SCAN+U single point with band energies, 6 runs (18 atoms, 75 k-points, spin-polarised): from 24 s (bands at 1 k-point) to 6.0 min (bands at 320 k-points) on 16 vCPUs, summing to 15 min.", "BoltzTraP2, band interpolation and Boltzmann transport (18 atoms, 18 bands, 93 irreducible k-points): 6 s on 4 vCPUs (AMD EPYC).", "Together these used 3.9 vCPU-hours."]}}